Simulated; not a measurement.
{"formula": "Ba3GaSe4Cl", "space_group": "Pnma", "property": "spin–orbit splittings at the band edges", "method": {"name": "r²SCAN with spin–orbit coupling", "program": "dft", "known_error": "In our tests on 11 semiconductors with no atom heavier than tellurium, r²SCAN's split-off energies were typically 5% under the measured ones (in Carrier and Wei, arXiv:cond-mat/0403409), while its gaps are usually too narrow, and its spin splittings have had only one test against measurement (Sakano et al., arXiv:1205.3005)."}, "notes": ["The bands, and so the gap, were made self-consistent with spin–orbit coupling, with no atom moved.", "The crystal has an inversion, which with time reversal keeps every level twofold, so no band's spins are split.", "The remaining notes are on the crystal's structure and ground state.", "The gap in r²SCAN+rVV10 is typically 20 to 30% too narrow, by our tests."], "values": {"r²SCAN_gap_without_the_coupling_eV": 3.25, "r²SCAN_gap_with_the_coupling_eV": 3.18, "valence_top_at": "Γ", "conduction_bottom_at": "Γ", "valence_spin_splitting_meV": 0, "valence_spin_splitting_coefficient_α_eV_Å": 0, "conduction_spin_splitting_meV": 0, "conduction_spin_splitting_coefficient_α_eV_Å": 0}, "structure": {"cell": {"a": 12.721, "b": 9.872, "c": 8.709}, "sites": [["Ba", "4c", 0.0081, 0.25, 0.0824], ["Ba", "8d", 0.1699, 0.0191, 0.5771], ["Ga", "4c", 0.3902, 0.25, 0.8126], ["Se", "4c", 0.2055, 0.25, 0.8622], ["Se", "4c", 0.4935, 0.25, 0.0409], ["Se", "8d", 0.0763, 0.5428, 0.1876], ["Cl", "4c", 0.2697, 0.25, 0.3387]], "relaxed_in": "r²SCAN+rVV10", "starting_structure": "a measured one from the Crystallography Open Database"}, "ground_state": {"method": "r²SCAN+rVV10", "program": "dft", "energy_above_hull_meV_per_atom": 0, "magnetic_order": "none"}, "notes_on_the_results": {"notes": ["Without the coupling, neither edge is a threefold level that lies clear of the other bands, so no split-off energy is given."]}, "run_times": {"this_property": ["r²SCAN single point (36 atoms, 12 k-points): 32 s on 4 vCPUs (AMD EPYC).", "r²SCAN single point (36 atoms, 36 k-points): 22 s on 16 vCPUs (AMD EPYC).", "r²SCAN single point with band energies, 2 runs (36 atoms, 12 k-points): 15 s (bands at 4 k-points) and 52 s (bands at 47 k-points) on 16 vCPUs (AMD EPYC).", "r²SCAN+SOC single point with band energies (36 atoms, 12 k-points, with a search for the band edges over many further k-points): 89 s on 16 vCPUs (AMD EPYC).", "Together these used 50 vCPU-minutes."]}}